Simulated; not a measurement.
{"formula": "InS", "space_group": "R3m", "property": "piezoelectric response", "method": {"name": "r²SCAN+rVV10, from the Berry phases and stresses of strained cells, the Born charges and the vibrations at Γ, at 0 K, with the response to a field in r²SCAN", "program": "dft", "known_error": "In our tests of r²SCAN on three crystals like wurtzite, d₃₃ was 2 to 20% from the measured one, and a soft crystal's coefficients, or those whose electrons' and atoms' parts largely cancel, can be much further off."}, "notes": ["The coefficients are the independent ones of one domain, in Voigt's notation, with x along a and y in the plane of a and b. e is for a held strain, and d for a free crystal. Both change sign in the inverted crystal.", "The remaining notes are on the crystal's structure and ground state.", "The gap in r²SCAN+rVV10 is typically 20 to 30% too narrow, by our tests."], "caution": "Some of these results are doubtful; see the notes after them.", "values": {"largest_longitudinal_e_C_per_m2": 0.04, "largest_longitudinal_d_pC_per_N": 1.6, "largest_shear_d_pC_per_N": 3.9, "size_of_hydrostatic_d_pC_per_N": 0.2, "largest_longitudinal_g_mV_m_per_N": 20.3, "largest_thickness_coupling_k2_percent": 0.0, "largest_shear_thickness_coupling_k2_percent": 0.2, "largest_clamped_film_e31f_C_per_m2": 0.05, "largest_harvesting_figure_GPa": 0.04, "e_C_per_m2": {"e15": 0.04, "e22": 0.0, "e31": 0.03, "e33": -0.02}, "d_pC_per_N": {"d15": 3.9, "d22": 0.2, "d31": 0.3, "d33": -0.9}, "elastic_constants_GPa": {"C11": 83.2, "C12": 28.7, "C13": 13.9, "C33": 34.4, "C44": 11.3, "C14": 3.3}}, "structure": {"cell": {"a": 3.869, "c": 24.354}, "sites": [["In", "3a", 0, 0, 0], ["In", "3a", 0, 0, 0.1146], ["S", "3a", 0, 0, 0.2853], ["S", "3a", 0, 0, 0.4959]], "relaxed_in": "r²SCAN+rVV10", "starting_structure": "a calculated one from the Open Quantum Materials Database"}, "ground_state": {"method": "r²SCAN+rVV10", "program": "dft", "energy_above_hull_meV_per_atom": 14, "magnetic_order": "none"}, "notes_on_the_results": {"notes": ["The longitudinal e is largest in size along (x, y, z) = (0.00, −0.85, 0.53), at +0.04 C/m². Of that, +0.40 comes from the electrons with the atoms held, and −0.36 from the atoms' shifts, to which the vibration at 258 cm⁻¹ (82% S and 18% In, by kinetic energy) gives −0.24.", "A plate's most nearly longitudinal thickness vibration has a coupling k² of under 0.1%, however the plate is cut. A shear thickness vibration's k² is up to 0.2%, with the normal along a. Its motion is along (x, y, z) = (0.00, −0.19, 0.98), with an e of 0.04 C/m² in size and a stiffness at zero field of 10.6 GPa. The static permittivity along that normal is 9.8.", "In a film that its substrate holds in the plane, the transverse coefficient e₃₁,f, which is the charge on its faces for a stretch in the plane, is up to 0.05 C/m² in size, with the film's normal along (x, y, z) = (0.00, 0.81, 0.59). With that normal, e₃₁,f is −0.05 C/m² for a stretch along (x, y, z) = (0.00, −0.59, 0.81), against 0.00 for one across that. Of the −0.05, −0.01 comes from the electrons with the atoms held, and −0.04 from the atoms' shifts. The harvesting figure e₃₁,f²/ε is under 0.1 GPa.", "In size, the largest longitudinal d is 1.6 pC/N, along (x, y, z) = (0.00, 0.86, 0.51). The largest voltage coefficient g of a plate with electrodes on its faces, which is d over the free crystal's permittivity, both along its normal, is 20.3 mV m/N, along (x, y, z) = (0.00, 0.84, 0.54). The largest shear coefficient of any cut is 3.9 pC/N in size, with the field along a, and the shear in a plane that contains the field. The hydrostatic coefficient, which is the polarisation that an equal pressure on all sides gives, is 0.2 pC/N in size. For a field along the polar axis, in whichever sense gives the larger result, the least of the three principal strain coefficients is −0.3 pC/N. That is no further from zero than its error of 0.8 pC/N, so its sign isn't settled.", "No total e here reaches 0.1 C/m², and two programs' values can differ by 0.02 C/m², so e and the figures that follow from it are rough.", "The remaining notes are on the crystal's structure and ground state.", "The crystal lies 14 meV per atom above another structure of this formula, a measured one (COD 1540925) in space group Pnnm."]}, "run_times": {"this_property": ["r²SCAN+rVV10 finite-difference Γ-point phonons with their ground state (4 atoms, 256 k-points): 27 s on 16 vCPUs (Intel Xeon).", "r²SCAN DFPT permittivity and Born charges with their ground state (4 atoms, 256 k-points, 1,372-point k-mesh for the density and further k-points of its own for the field's response): 77 s on 4 vCPUs (AMD EPYC).", "r²SCAN+rVV10 single point with Berry-phase polarisation, 5 runs (4 atoms, 9×9×9 k-mesh): 19 to 33 s each on 4 vCPUs (Intel Xeon), summing to 2.5 min.", "Together these used 22 vCPU-minutes."]}}